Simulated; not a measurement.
{"material": "amorphous SiO₂/largely crystalline HfO₂ with an oxide layer of 50% W and 50% Zr, at 10.9×10¹⁴ cations/cm²", "family": "thinner and thicker dipole layers between amorphous silica and largely crystalline hafnia", "design": {"dopant": "Zr", "codopant": "W", "share": 50, "cations": 12}, "added_cations_1e14_per_cm2": {"W": 5.44, "Zr": 5.44}, "method": "Learned potentials made this structure. NEP89 quenched the two films, and PET-MAD relaxed them, and then, with every mass set to 25 u, melted the middle of the stack at 5000 K, held it at 3200 K for 4.5 ps, cooled it to 1400 K in 9 ps and then to 100 K, and relaxed it. r²SCAN at 500 eV (PAW, Γ point, dipole correction) then relaxed it for up to 12 steps, towards 0.12 eV/Å. Atoms tagged 0 stayed where the potentials put them, and those tagged 2 moved as one body. The undoped stacks' and crystalline oxides' values were calculated beforehand in the DFT code, with the same PAW files. A threshold shift is the vacuum step of a blank, which is the same stack with a layer of HfO₂, less this stack's. The blank's layer has as many cations as this one. What HSE06 adds to the blank is taken from a blank with eight. No cell was tested for whether bonds still join the silica to the hafnia.", "check_against_measurements": "At this dose the method failed its check. With La, Al and Y, mean shifts from the blank were 0.37 V off, where predicting no shift gives 0.29, though the three came out in the measured order. From the stack with no layer, which wasn't the check's zero, they were 0.20 V off. The measured values were interpolated or scaled from other doses, and the other elements and quantities are unchecked at this one. No measured shift was compared for W. No measured shift was compared for Zr.", "limits": "There is no silicon channel, gate metal or fixed charge, and the layer was put at the interface by hand. The potentials have no explicit long-range electrostatics. PET-MAD's energies favour large dipoles more than r²SCAN's do, so it probably exaggerates differences between layers. The slab's free faces can set its gap. The melt's height is fixed by an assumed volume for each oxide, which the added thickness mostly repeats.", "note": "This is one small glass. Its step scatters from glass to glass by 0.6 to 1.2 V, depending on the layer, so only the mean of many is a prediction. A state's shares are as the DFT code divides it among the atoms, and another division would give other shares.", "zero_of_the_shifts": "The blank only adds HfO₂ to HfO₂, which should shift nothing, yet its vacuum step lies 0.41 ± 0.05 V from that of the stack with no layer, for an unknown cause. So the zero of these shifts is unsure by about that much, and those from the blank were mostly more negative than the measured ones. This layer's mean shift is negative from the blank and positive from the stack with no layer, so the calculation doesn't show which way it moves a threshold.", "threshold_shift_of_all_cells_V": {"mean": -0.16, "standard_error": 0.068, "cells": 128, "mean_from_the_stack_with_no_layer": 0.25}, "r2SCAN": {"vacuum_step_hafnia_less_silica_eV": -2.042, "slab_gap_eV": 1.842, "highest_filled_state_shares": {"O": 0.95, "Si": 0.04, "Hf": 0.0, "Zr": 0.0, "W": 0.0}, "lowest_empty_state_shares": {"O": 0.39, "Si": 0.0, "Hf": 0.03, "Zr": 0.05, "W": 0.54}, "threshold_shift_V": 0.287, "largest_force_left_eV_per_angstrom": 0.166, "dopants": {"W": {"effective_coordination_number": 4.53, "oxygen_bond_angstrom": 1.84, "share_of_its_oxygens_on_Si": 0.04, "share_of_its_oxygens_on_Hf": 0.42}, "Zr": {"effective_coordination_number": 5.23, "oxygen_bond_angstrom": 2.057, "share_of_its_oxygens_on_Si": 0.3, "share_of_its_oxygens_on_Hf": 0.33}}, "Si_O_Si_bridges": 43, "oxygens_on_one_Si": 11, "O_O_bonds": 0}, "structure_from_the_learned_potentials": {"cell_angstrom": [10.5, 10.5, 32.0], "elements": "O Si O Si O O O O O O Si O Si O O O O Si O Si O O O Si O O Si O O O O Si Si Si O O Si O Si O O O O O O O Si Si Si O Si O Si Si O Si O O O O Si O Si Si O O O O O O Si O O Hf O O Hf Hf Hf Hf O Hf O O Hf O Hf Hf Hf Hf O Hf O O O Hf O O Hf Hf O O O O O O O O O O O Hf Hf O O O O O Hf O Hf Hf O Hf Hf O O O Hf O O O O O O O Hf O O O O O O O O O Zr W W O O O O O O W O Zr O O O O W O O O W O O W O O O O O O O Zr O O O Zr Zr Zr O O", "tags": "011100111010010010100100011001100000111000110001110100000111101111111011211212222112122221111221122112222122121211212221211211122221121111121211111111111111111111111111111111111111111111", "positions_angstrom": [[3.092, 1.121, 7.733], [10.23, 6.664, 12.181], [5.2, 5.958, 10.053], [6.844, 9.739, 11.207], [2.183, 6.984, 5.941], [3.866, 6.94, 7.982], [1.858, 2.479, 9.422], [2.736, 10.238, 16.023], [3.669, 1.405, 11.528], [9.058, 6.115, 8.651], [2.484, 0.291, 11.479], [5.565, 9.463, 7.574], [1.804, 0.98, 8.698], [7.237, 4.397, 10.299], [3.583, 2.873, 5.919], [0.832, 9.074, 6.58], [8.672, 2.252, 10.654], [8.568, 6.41, 7.14], [2.014, 10.445, 9.935], [7.041, 9.083, 8.136], [3.903, 4.361, 8.216], [8.803, 7.328, 12.485], [1.005, 6.893, 8.253], [4.42, 4.039, 6.701], [9.868, 6.897, 6.251], [6.406, 8.575, 12.269], [8.084, 1.72, 12.067], [9.535, 0.22, 5.572], [8.294, 2.97, 8.201], [0.173, 3.868, 14.684], [5.587, 0.18, 11.032], [8.001, 0.454, 6.105], [0.483, 0.132, 6.307], [3.167, 1.306, 6.128], [6.786, 10.088, 5.367], [8.024, 4.979, 6.518], [1.165, 0.046, 15.691], [9.987, 5.084, 12.543], [5.308, 1.861, 11.149], [7.524, 7.674, 7.382], [7.779, 2.079, 5.926], [0.487, 0.898, 7.753], [7.196, 9.03, 9.756], [8.124, 4.922, 14.349], [7.997, 10.326, 7.634], [5.934, 3.531, 6.908], [3.774, 6.914, 6.338], [7.579, 2.93, 9.662], [1.727, 3.944, 10.089], [2.613, 9.374, 12.321], [7.532, 3.424, 6.85], [0.356, 4.514, 9.435], [3.947, 5.738, 9.089], [5.308, 9.598, 5.977], [4.627, 8.132, 5.626], [0.841, 7.464, 6.729], [4.285, 0.281, 5.56], [6.544, 2.136, 12.347], [8.101, 0.08, 11.936], [2.794, 7.941, 14.643], [1.832, 8.599, 13.52], [4.343, 5.45, 5.874], [0.035, 6.076, 9.257], [5.837, 4.802, 11.04], [6.188, 2.1, 9.682], [0.103, 6.855, 10.651], [1.609, 3.732, 11.696], [2.667, 5.308, 10.014], [1.248, 0.998, 12.303], [1.712, 0.873, 5.495], [9.369, 4.126, 13.674], [9.062, 2.581, 13.164], [3.755, 2.986, 24.627], [3.902, 8.665, 19.996], [9.323, 10.29, 19.782], [8.955, 8.232, 26.581], [2.199, 8.071, 16.535], [10.252, 2.981, 26.209], [2.341, 8.234, 25.108], [5.004, 2.982, 26.211], [6.476, 9.982, 24.819], [5.399, 2.988, 22.246], [4.705, 1.1, 15.407], [9.004, 6.481, 24.623], [7.054, 3.518, 19.49], [8.955, 1.234, 26.581], [10.252, 6.481, 26.209], [10.253, 9.981, 26.21], [7.589, 1.232, 25.106], [5.184, 9.765, 22.956], [2.0, 1.17, 23.078], [1.571, 2.918, 22.184], [7.062, 5.305, 20.444], [9.004, 9.98, 24.624], [3.706, 8.234, 26.584], [9.1, 1.694, 20.951], [8.562, 6.926, 21.656], [3.706, 4.738, 26.585], [2.34, 4.735, 25.11], [3.35, 6.337, 22.481], [3.482, 2.664, 21.519], [0.896, 4.732, 26.631], [3.706, 1.235, 26.584], [8.956, 4.733, 26.582], [1.227, 6.484, 24.82], [0.696, 4.56, 17.736], [9.006, 2.982, 24.623], [6.149, 8.231, 26.629], [3.22, 2.925, 14.072], [6.477, 2.981, 24.82], [0.034, 5.779, 20.304], [5.003, 9.981, 26.21], [8.653, 9.03, 21.652], [1.749, 3.781, 20.086], [6.148, 1.231, 26.632], [4.851, 7.668, 21.681], [1.226, 2.982, 24.822], [1.227, 9.984, 24.821], [7.59, 4.732, 25.106], [7.594, 4.942, 23.006], [2.339, 1.233, 25.11], [6.601, 6.486, 22.124], [6.942, 8.489, 22.914], [7.589, 8.232, 25.106], [1.709, 9.885, 22.15], [10.08, 3.27, 22.065], [0.722, 1.188, 20.876], [3.755, 9.983, 24.626], [5.003, 6.481, 26.209], [6.476, 6.481, 24.819], [3.755, 6.485, 24.625], [2.168, 4.755, 22.92], [4.983, 5.083, 22.409], [0.898, 8.232, 26.633], [5.329, 2.824, 20.165], [8.28, 0.438, 22.181], [8.916, 4.844, 21.421], [8.968, 3.394, 16.598], [10.492, 9.036, 22.191], [0.898, 1.231, 26.633], [6.379, 10.171, 17.158], [6.148, 4.731, 26.631], [2.519, 8.173, 22.997], [3.812, 10.029, 21.542], [6.187, 4.452, 17.93], [0.163, 7.488, 16.056], [4.314, 0.184, 17.372], [0.326, 3.145, 16.69], [4.067, 2.721, 15.668], [3.435, 8.863, 17.981], [0.258, 1.918, 17.969], [1.475, 6.956, 18.232], [5.108, 7.129, 18.911], [5.47, 3.832, 15.489], [4.845, 3.54, 11.211], [1.5, 5.574, 19.372], [0.889, 7.388, 13.016], [3.464, 2.778, 19.387], [4.555, 2.241, 17.599], [3.488, 6.454, 16.654], [8.559, 6.048, 17.189], [2.712, 6.484, 20.508], [4.859, 5.927, 17.66], [7.971, 7.872, 15.112], [0.704, 1.554, 15.374], [6.171, 5.58, 12.43], [8.964, 7.647, 16.543], [0.841, 9.62, 14.402], [2.741, 0.952, 18.783], [7.196, 10.087, 18.794], [6.072, 6.297, 16.281], [2.402, 3.117, 16.505], [7.482, 1.348, 19.191], [8.477, 8.911, 17.736], [5.62, 1.123, 22.924], [0.61, 9.849, 17.096], [7.383, 2.896, 21.518], [0.841, 0.103, 19.063], [5.286, 10.128, 19.302], [9.023, 3.53, 19.738], [7.219, 8.817, 20.091], [1.411, 2.661, 13.246], [7.08, 7.094, 13.249], [7.315, 4.626, 16.161], [1.877, 9.213, 20.151], [3.626, 4.762, 18.576]]}, "structure_after_r2SCAN": {"cell_angstrom": [10.5, 10.5, 32.0], "elements": "O Si O Si O O O O O O Si O Si O O O O Si O Si O O O Si O O Si O O O O Si Si Si O O Si O Si O O O O O O O Si Si Si O Si O Si Si O Si O O O O Si O Si Si O O O O O O Si O O Hf O O Hf Hf Hf Hf O Hf O O Hf O Hf Hf Hf Hf O Hf O O O Hf O O Hf Hf O O O O O O O O O O O Hf Hf O O O O O Hf O Hf Hf O Hf Hf O O O Hf O O O O O O O Hf O O O O O O O O O Zr W W O O O O O O W O Zr O O O O W O O O W O O W O O O O O O O Zr O O O Zr Zr Zr O O", "tags": "011100111010010010100100011001100000111000110001110100000111101111111011211212222112122221111221122112222122121211212221211211122221121111121211111111111111111111111111111111111111111111", "positions_angstrom": [[3.092, 1.121, 7.733], [10.282, 6.482, 12.134], [5.187, 5.884, 10.092], [6.827, 9.634, 11.24], [2.183, 6.984, 5.941], [3.866, 6.94, 7.982], [1.864, 2.458, 9.434], [3.009, 9.823, 15.915], [3.621, 1.327, 11.684], [9.058, 6.115, 8.651], [2.488, 0.115, 11.45], [5.565, 9.463, 7.574], [1.804, 0.98, 8.698], [7.22, 4.306, 10.291], [3.583, 2.873, 5.919], [0.832, 9.074, 6.58], [8.679, 2.163, 10.635], [8.568, 6.41, 7.14], [2.073, 10.397, 9.886], [7.041, 9.083, 8.136], [3.903, 4.361, 8.216], [8.866, 7.128, 12.524], [1.005, 6.893, 8.253], [4.42, 4.039, 6.701], [9.868, 6.897, 6.251], [6.483, 8.441, 12.32], [8.13, 1.606, 12.056], [9.535, 0.22, 5.572], [8.294, 2.97, 8.201], [0.587, 3.534, 14.425], [5.542, 0.08, 11.136], [8.001, 0.454, 6.105], [0.483, 0.132, 6.307], [3.167, 1.306, 6.128], [6.786, 10.088, 5.367], [8.024, 4.979, 6.518], [1.443, -0.297, 15.64], [10.115, 4.879, 12.354], [5.357, 1.777, 11.198], [7.524, 7.674, 7.382], [7.779, 2.079, 5.926], [0.487, 0.898, 7.753], [7.147, 8.995, 9.758], [8.574, 4.74, 14.33], [7.997, 10.326, 7.634], [5.934, 3.531, 6.908], [3.774, 6.914, 6.338], [7.582, 2.848, 9.656], [1.744, 3.939, 10.064], [2.668, 9.16, 12.2], [7.532, 3.424, 6.85], [0.36, 4.5, 9.442], [3.947, 5.738, 9.089], [5.308, 9.598, 5.977], [4.627, 8.132, 5.626], [0.841, 7.464, 6.729], [4.285, 0.281, 5.56], [6.59, 2.043, 12.363], [8.101, -0.028, 11.914], [3.011, 7.625, 14.442], [1.973, 8.316, 13.412], [4.343, 5.45, 5.874], [0.036, 6.066, 9.238], [5.844, 4.722, 11.057], [6.204, 1.979, 9.715], [0.1, 6.848, 10.627], [1.756, 3.687, 11.676], [2.659, 5.318, 10.002], [1.279, 0.835, 12.288], [1.712, 0.873, 5.495], [9.71, 3.866, 13.535], [9.109, 2.394, 13.145], [4.294, 2.446, 24.487], [4.277, 8.192, 19.85], [9.729, 10.061, 19.848], [9.494, 7.692, 26.442], [2.569, 7.681, 16.376], [10.791, 2.441, 26.07], [2.88, 7.694, 24.969], [5.543, 2.442, 26.072], [7.014, 9.442, 24.68], [5.784, 2.469, 22.072], [4.971, 0.689, 15.236], [9.543, 5.94, 24.484], [7.519, 3.101, 19.362], [9.494, 0.694, 26.442], [10.791, 5.941, 26.07], [10.792, 9.44, 26.071], [8.128, 0.691, 24.966], [5.697, 9.24, 22.811], [2.49, 0.658, 22.958], [2.05, 2.42, 22.076], [7.615, 4.864, 20.343], [9.543, 9.44, 24.485], [4.245, 7.694, 26.445], [9.561, 1.343, 21.067], [9.034, 6.579, 21.451], [4.244, 4.198, 26.446], [2.878, 4.194, 24.97], [3.888, 5.834, 22.339], [3.912, 2.084, 21.332], [1.435, 4.192, 26.492], [4.244, 0.695, 26.444], [9.494, 4.193, 26.443], [1.766, 5.943, 24.681], [1.217, 4.216, 17.612], [9.544, 2.442, 24.484], [6.688, 7.691, 26.49], [3.786, 2.817, 13.974], [7.016, 2.441, 24.681], [0.593, 5.43, 20.18], [5.542, 9.441, 26.071], [9.089, 8.694, 21.565], [2.241, 3.414, 19.985], [6.687, 0.691, 26.493], [5.368, 7.166, 21.579], [1.765, 2.442, 24.683], [1.766, 9.444, 24.682], [8.129, 4.191, 24.966], [8.204, 4.468, 22.842], [2.878, 0.693, 24.97], [7.131, 5.996, 22.034], [7.461, 7.98, 22.828], [8.128, 7.692, 24.967], [2.199, 9.367, 22.069], [10.574, 2.932, 22.027], [1.194, 0.867, 20.808], [4.294, 9.443, 24.486], [5.542, 5.941, 26.07], [7.014, 5.941, 24.68], [4.294, 5.944, 24.486], [2.735, 4.244, 22.788], [5.518, 4.566, 22.304], [1.436, 7.692, 26.494], [5.716, 2.614, 19.992], [8.764, 0.061, 22.317], [9.506, 4.533, 21.244], [9.445, 3.078, 16.487], [10.944, 8.612, 22.039], [1.436, 0.691, 26.494], [6.607, 9.588, 17.001], [6.687, 4.19, 26.492], [2.982, 7.63, 22.865], [4.264, 9.469, 21.445], [6.64, 4.162, 17.855], [0.53, 7.158, 16.005], [4.61, -0.217, 17.222], [0.778, 2.781, 16.575], [4.529, 2.364, 15.54], [3.79, 8.472, 17.851], [0.683, 1.615, 17.887], [1.942, 6.595, 18.108], [5.563, 6.792, 18.698], [6.046, 3.341, 15.443], [4.859, 3.441, 11.243], [2.036, 5.189, 19.2], [0.985, 7.127, 12.977], [3.88, 2.388, 19.214], [4.977, 1.831, 17.466], [3.93, 6.147, 16.458], [8.902, 5.781, 17.136], [3.251, 6.12, 20.356], [5.288, 5.565, 17.472], [8.319, 7.675, 15.127], [1.098, 1.24, 15.329], [6.244, 5.461, 12.462], [9.336, 7.377, 16.516], [1.043, 9.326, 14.352], [3.097, 0.586, 18.636], [7.433, 9.725, 18.638], [6.456, 5.91, 16.055], [2.85, 2.744, 16.372], [7.766, 0.977, 18.771], [8.848, 8.597, 17.784], [6.033, 0.601, 22.768], [0.873, 9.563, 17.052], [7.71, 2.305, 21.331], [1.197, -0.234, 19.023], [5.566, 9.796, 19.165], [9.486, 3.063, 19.715], [7.519, 8.658, 20.122], [1.993, 2.457, 13.068], [7.159, 6.952, 13.319], [7.779, 4.272, 16.054], [2.284, 8.836, 20.03], [4.014, 4.428, 18.387]]}, "run_times": ["melt and quench of 2 cells with the learned potential PET-MAD, 64 runs (186 atoms): 4,592 to 6,851 s each on 4 vCPUs (AMD EPYC).", "r²SCAN relaxation, 128 runs (186 atoms): 148 to 1,033 s each on 16 vCPUs (AMD EPYC, Intel Xeon).", "HSE06 single point, 4 runs (186 atoms): 611 to 1,264 s each on 16 vCPUs (AMD EPYC, Intel Xeon)."]}